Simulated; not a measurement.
{"formula": "Pt2FeAl", "space_group": "I4/mmm", "property": "magnetic moments under pressure", "method": {"name": "r²SCAN, from cells of slightly less and more volume with the shape and atoms relaxed, at 0 K", "program": "dft", "known_error": "In our tests of r²SCAN on three strongly magnetic metals, the net moment's fall with pressure was within 12% of the measured one in two of them, but three times too small in YFe₂, and in 29 crystals whose d ln m/d ln V was 1 or more, another meta-GGA found no magnetic order in half, and typically differed by a factor of two in the rest."}, "notes": ["The values leave out spin–orbit coupling.", "The remaining notes are on the crystal's structure and ground state.", "r²SCAN puts the magnetic metals Cr, Fe and Co too low in energy beside many of their compounds, so one that has been made can seem unstable, most of all where that element is among its competing phases.", "r²SCAN can give a metal moments that are too large, or that the real one lacks, and can choose the wrong order."], "values": {"log_moment_slope_with_log_volume": 0.31, "hydrostatic_bulk_modulus_GPa": 213}, "structure": {"cell": {"a": 3.933, "c": 7.289}, "sites": [["Pt", "4d", 0, 0.5, 0.25], ["Fe", "2a", 0, 0, 0], ["Al", "2b", 0, 0, 0.5]], "relaxed_in": "r²SCAN", "starting_structure": "a calculated one from the Alexandria database"}, "ground_state": {"method": "r²SCAN", "program": "dft", "energy_above_hull_meV_per_atom": 38, "magnetic_order": "ferromagnetic"}, "notes_on_the_results": {"notes": ["With 2% less and more volume (steps of 0.02 in ln V), and the shape and atoms relaxed, in the same magnetic order, the pressure changes by +4.46 and −4.05 GPa, which is a bulk modulus of 213 GPa. Each 1% of volume changes a by 0.32% and c by 0.35%.", "The integral of the spin density's size, which is 0.96 μB per atom, changes by −0.63% when squeezed and by +0.62% when stretched, so d ln m/d ln V is 0.31. The net moment changes by −0.013 and +0.013 μB per formula unit."]}, "run_times": {"this_property": ["r²SCAN relaxation in a fixed cell, 5 runs (4 atoms, 3,888 k-points, spin-polarised, 1 step): 14 to 22 s each on 16 vCPUs (Intel Xeon), summing to 89 s."]}}